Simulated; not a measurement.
{"material": "Al(111) on NiGe(210) (MnP structure)", "family": "metal films on ceramics with which they would react", "design": {"metal": "Al(111)", "substrate": "NiGe(210)"}, "interface": "Al(111) on NiGe(210) (MnP structure)", "metal_structure": "fcc", "model": "A clean film on a clean face, at 0 K. It is strained to a common cell with at least six of its atoms to a layer, and never to a smaller one or a multiple of that, even where the two lattices match, so it usually meets the face at many different sites. The work of adhesion is the work to part them, or twice the metal's surface energy if that is less. The contact angle follows from it by the Young–Dupré equation.", "method": "r²SCAN+rVV10 with PAW at 450 eV, in the DFT code. The learned potential PET-MAD searched for the face's reconstruction and the film's placing, and DFT relaxed the lowest that it found, with the ceramic's lower half held and the film's outer layers rigid. There is no dipole correction. Each material's crystal and surface energy, and an insulator's band edges, were calculated once beforehand, and aren't among this design's timed runs.", "check_against_measurements": {"summary": "This method failed its check. On 45 pairs that would react, changes in the work of adhesion were 1.3 J/m² from those of liquid drops, mostly read at second hand, where 0.45 was allowed and predicting none gives 0.94. Under half of the large changes had the right sign. The drops' works were divided by 0.78, for temperature. A real drop lies on the products of its reaction, while this film lies on the unreacted crystal. The angle was not scored, and the height and any barrier are unchecked.", "properties": {}}, "caution": "Some of these results are doubtful; see the notes after them.", "work_of_adhesion_J_per_m2": 2.06, "work_to_part_J_per_m2": 2.11, "work_to_part_before_sides_relax_J_per_m2": 2.65, "work_to_part_by_PET_MAD_J_per_m2": 1.78, "contact_angle_degrees": 0, "metal_surface_energy_J_per_m2": 1.03, "ceramic_surface_energy_mean_of_both_faces_J_per_m2": 1.72, "first_layer_above_highest_ceramic_atom_angstrom": 1.74, "first_layer_to_nearest_ceramic_atom": {"Al–Ge": {"least_angstrom": 2.46, "mean_angstrom": 2.72}, "Al–Ni": {"least_angstrom": 2.37, "mean_angstrom": 2.63}}, "in_the_top_angstrom_of_a_cell_of_the_bare_face": "2 Ge and 2 Ni", "area_angstrom2": 100.3, "film_principal_strains": [0.0631, -0.022], "angle_as_laid_between_film_shortest_in_plane_bond_and_face_shortest_repeat_degrees": 0.0, "k_mesh": [5, 2, 1], "crystals": ["NiGe is indexed in Pnma, with a = 5.301 Å, b = 3.433 Å, c = 5.782 Å, as DFT relaxed it. It started from the Crystallography Open Database's entry 9008935, which PET-MAD relaxed first."], "structure_relaxed_by_PET_MAD": {"cell_angstrom": [[0.0, 5.782, 0.0], [-17.349, 0.0, 0.0], [0.0, 0.0, 27.411]], "elements": ["Ge", "Ge", "Ge", "Ge", "Ni", "Ni", "Ni", "Ni", "Ni", "Ni", "Ni", "Ni", "Ge", "Ge", "Ge", "Ge", "Ge", "Ge", "Ge", "Ge", "Ni", "Ni", "Ni", "Ni", "Ni", "Ni", "Ni", "Ni", "Ge", "Ge", "Ge", "Ge", "Ge", "Ge", "Ge", "Ge", "Ni", "Ni", "Ni", "Ni", "Ni", "Ni", "Ni", "Ni", "Ge", "Ge", "Ge", "Ge", "Ge", "Ge", "Ge", "Ge", "Ni", "Ni", "Ni", "Ni", "Ni", "Ni", "Ni", "Ni", "Ge", "Ge", "Ge", "Ge", "Al", "Al", "Al", "Al", "Al", "Al", "Al", "Al", "Al", "Al", "Al", "Al", "Al", "Al", "Al", "Al", "Al", "Al", "Al", "Al", "Al", "Al", "Al", "Al", "Al", "Al", "Al", "Al", "Al", "Al", "Al", "Al", "Al", "Al", "Al", "Al", "Al", "Al", "Al", "Al", "Al", "Al", "Al", "Al", "Al", "Al", "Al", "Al", "Al", "Al", "Al", "Al", "Al", "Al", "Al", "Al"], "positions_angstrom": [[-2.735, 2.131, 5.501], [-11.41, 2.131, 5.501], [-7.071, 0.762, 5.5], [-15.746, 0.762, 5.5], [-4.778, 1.052, 5.89], [-13.452, 1.052, 5.89], [-0.441, 1.838, 5.889], [-9.115, 1.838, 5.889], [-6.066, 4.835, 6.836], [-14.74, 4.835, 6.836], [-1.729, 3.838, 6.836], [-10.403, 3.838, 6.836], [-8.047, 3.65, 6.747], [-16.721, 3.65, 6.747], [-3.71, 5.022, 6.747], [-12.384, 5.022, 6.747], [-5.585, 2.498, 7.448], [-14.259, 2.498, 7.448], [-1.247, 0.392, 7.448], [-9.921, 0.392, 7.448], [-7.528, 1.122, 7.849], [-16.203, 1.122, 7.849], [-3.192, 1.768, 7.849], [-11.866, 1.768, 7.849], [-0.14, 4.674, 8.862], [-8.815, 4.674, 8.862], [-4.478, 3.999, 8.862], [-13.152, 3.999, 8.862], [-2.131, 3.388, 9.092], [-10.806, 3.388, 9.092], [-6.468, 5.285, 9.092], [-15.143, 5.285, 9.092], [-8.216, 2.431, 9.6], [-16.88, 2.442, 9.621], [-3.851, 0.42, 9.587], [-12.548, 0.443, 9.578], [-1.495, 1.1, 9.8], [-10.191, 1.114, 9.821], [-5.845, 1.754, 9.767], [-14.517, 1.787, 9.818], [-2.83, 4.613, 10.953], [-11.48, 4.657, 10.916], [-7.15, 4.014, 10.897], [-15.825, 4.057, 10.911], [-4.831, 3.283, 11.196], [-13.53, 3.404, 11.24], [-0.535, 5.319, 11.284], [-9.158, 5.319, 11.23], [-2.338, 2.247, 11.775], [-10.928, 2.382, 11.834], [-6.646, 0.547, 11.795], [-15.318, 0.612, 11.852], [-4.335, 1.045, 11.843], [-12.965, 1.17, 11.85], [-8.643, 1.756, 11.884], [-17.357, 1.788, 11.939], [-5.601, 4.6, 12.971], [-14.329, 4.649, 13.207], [-1.387, 3.905, 13.138], [-9.897, 4.094, 13.124], [-7.55, 3.307, 13.112], [-16.444, 3.57, 13.067], [-3.339, 5.271, 13.184], [-11.972, 5.317, 13.096], [-5.764, 0.078, 14.993], [-5.521, 2.932, 14.882], [-8.128, 1.549, 14.971], [-10.532, 0.202, 15.072], [-8.304, 4.562, 15.129], [-10.76, 2.948, 15.065], [-13.188, 2.327, 13.929], [-15.31, 0.591, 14.867], [-13.071, 4.767, 15.322], [-15.321, 3.341, 15.253], [-17.934, 2.144, 14.767], [-3.224, 1.172, 15.078], [-17.843, 5.253, 14.97], [-2.862, 3.792, 15.163], [-3.989, -0.294, 17.256], [-3.963, 2.622, 17.37], [-6.44, 1.399, 17.312], [-8.895, 0.11, 17.411], [-6.428, 4.236, 17.24], [-8.901, 2.951, 17.295], [-11.401, 1.68, 17.367], [-13.883, 0.562, 17.338], [-11.326, 4.57, 17.337], [-13.829, 3.338, 17.455], [-16.404, 2.092, 17.33], [-18.848, 0.901, 17.272], [-16.304, 5.037, 17.272], [-18.739, 3.803, 17.362], [-2.29, -0.518, 19.608], [-2.29, 2.373, 19.608], [-4.768, 1.134, 19.608], [-7.246, -0.105, 19.608], [-4.768, 4.025, 19.608], [-7.246, 2.786, 19.608], [-9.725, 1.547, 19.608], [-12.203, 0.308, 19.608], [-9.725, 4.438, 19.608], [-12.203, 3.199, 19.608], [-14.682, 1.96, 19.608], [-17.16, 0.721, 19.608], [-14.682, 4.851, 19.608], [-17.16, 3.612, 19.608], [-5.594, -0.242, 21.911], [-5.594, 2.648, 21.911], [-8.073, 1.41, 21.911], [-10.551, 0.17, 21.911], [-8.073, 4.3, 21.911], [-10.551, 3.062, 21.911], [-13.03, 1.822, 21.911], [-15.508, 0.584, 21.911], [-13.03, 4.714, 21.911], [-15.508, 3.474, 21.911], [-17.986, 2.236, 21.911], [-3.116, 0.996, 21.911], [-17.986, 5.126, 21.911], [-3.116, 3.888, 21.911]]}, "structure_relaxed_by_DFT": {"cell_angstrom": [[0.0, 5.782, 0.0], [-17.349, 0.0, 0.0], [0.0, 0.0, 27.411]], "elements": ["Ge", "Ge", "Ge", "Ge", "Ni", "Ni", "Ni", "Ni", "Ni", "Ni", "Ni", "Ni", "Ge", "Ge", "Ge", "Ge", "Ge", "Ge", "Ge", "Ge", "Ni", "Ni", "Ni", "Ni", "Ni", "Ni", "Ni", "Ni", "Ge", "Ge", "Ge", "Ge", "Ge", "Ge", "Ge", "Ge", "Ni", "Ni", "Ni", "Ni", "Ni", "Ni", "Ni", "Ni", "Ge", "Ge", "Ge", "Ge", "Ge", "Ge", "Ge", "Ge", "Ni", "Ni", "Ni", "Ni", "Ni", "Ni", "Ni", "Ni", "Ge", "Ge", "Ge", "Ge", "Al", "Al", "Al", "Al", "Al", "Al", "Al", "Al", "Al", "Al", "Al", "Al", "Al", "Al", "Al", "Al", "Al", "Al", "Al", "Al", "Al", "Al", "Al", "Al", "Al", "Al", "Al", "Al", "Al", "Al", "Al", "Al", "Al", "Al", "Al", "Al", "Al", "Al", "Al", "Al", "Al", "Al", "Al", "Al", "Al", "Al", "Al", "Al", "Al", "Al", "Al", "Al", "Al", "Al", "Al", "Al"], "positions_angstrom": [[-2.735, 2.131, 5.501], [-11.41, 2.131, 5.501], [-7.071, 0.762, 5.5], [-15.746, 0.762, 5.5], [-4.778, 1.052, 5.89], [-13.452, 1.052, 5.89], [-0.441, 1.838, 5.889], [-9.115, 1.838, 5.889], [-6.066, 4.835, 6.836], [-14.74, 4.835, 6.836], [-1.729, 3.838, 6.836], [-10.403, 3.838, 6.836], [-8.047, 3.65, 6.747], [-16.721, 3.65, 6.747], [-3.71, 5.022, 6.747], [-12.384, 5.022, 6.747], [-5.585, 2.498, 7.448], [-14.259, 2.498, 7.448], [-1.247, 0.392, 7.448], [-9.921, 0.392, 7.448], [-7.528, 1.122, 7.849], [-16.203, 1.122, 7.849], [-3.192, 1.768, 7.849], [-11.866, 1.768, 7.849], [-0.14, 4.674, 8.862], [-8.815, 4.674, 8.862], [-4.478, 3.999, 8.862], [-13.152, 3.999, 8.862], [-2.131, 3.388, 9.092], [-10.806, 3.388, 9.092], [-6.468, 5.285, 9.092], [-15.143, 5.285, 9.092], [-8.237, 2.435, 9.576], [-16.9, 2.442, 9.595], [-3.873, 0.42, 9.552], [-12.575, 0.444, 9.557], [-1.498, 1.087, 9.797], [-10.206, 1.104, 9.818], [-5.858, 1.768, 9.767], [-14.526, 1.802, 9.819], [-2.843, 4.63, 10.927], [-11.495, 4.673, 10.9], [-7.166, 4.007, 10.882], [-15.826, 4.037, 10.879], [-4.825, 3.284, 11.192], [-13.529, 3.405, 11.25], [-0.528, 5.32, 11.282], [-9.162, 5.325, 11.23], [-2.355, 2.27, 11.741], [-10.951, 2.393, 11.823], [-6.673, 0.54, 11.773], [-15.338, 0.613, 11.827], [-4.347, 1.029, 11.791], [-12.975, 1.152, 11.834], [-8.66, 1.781, 11.847], [-17.37, 1.8, 11.916], [-5.607, 4.61, 12.941], [-14.328, 4.69, 13.199], [-1.41, 3.912, 13.101], [-9.886, 4.074, 13.114], [-7.54, 3.296, 13.09], [-16.455, 3.598, 13.025], [-3.346, 5.294, 13.158], [-11.955, 5.314, 13.079], [-5.743, 0.056, 14.967], [-5.524, 2.922, 14.853], [-8.12, 1.532, 14.966], [-10.517, 0.167, 15.06], [-8.302, 4.51, 15.118], [-10.753, 2.928, 15.04], [-13.216, 2.39, 13.886], [-15.318, 0.672, 14.823], [-13.071, 4.818, 15.302], [-15.364, 3.456, 15.225], [-17.911, 2.134, 14.688], [-3.19, 1.14, 15.105], [-17.827, 5.216, 14.946], [-2.863, 3.778, 15.114], [-3.973, -0.318, 17.254], [-3.951, 2.602, 17.344], [-6.427, 1.377, 17.302], [-8.893, 0.09, 17.389], [-6.426, 4.223, 17.222], [-8.912, 2.91, 17.289], [-11.424, 1.645, 17.344], [-13.908, 0.551, 17.335], [-11.324, 4.532, 17.314], [-13.832, 3.327, 17.414], [-16.382, 2.076, 17.293], [-18.828, 0.883, 17.255], [-16.329, 5.047, 17.276], [-18.739, 3.758, 17.327], [-2.297, -0.522, 19.596], [-2.297, 2.368, 19.596], [-4.775, 1.129, 19.596], [-7.254, -0.11, 19.596], [-4.775, 4.02, 19.596], [-7.254, 2.781, 19.596], [-9.732, 1.542, 19.596], [-12.21, 0.303, 19.596], [-9.732, 4.433, 19.596], [-12.21, 3.194, 19.596], [-14.689, 1.955, 19.596], [-17.167, 0.716, 19.596], [-14.689, 4.846, 19.596], [-17.167, 3.607, 19.596], [-5.601, -0.247, 21.9], [-5.601, 2.644, 21.9], [-8.08, 1.405, 21.9], [-10.558, 0.166, 21.9], [-8.08, 4.296, 21.9], [-10.558, 3.057, 21.9], [-13.036, 1.818, 21.9], [-15.515, 0.579, 21.9], [-13.036, 4.709, 21.9], [-15.515, 3.47, 21.9], [-17.993, 2.231, 21.9], [-3.123, 0.992, 21.9], [-17.993, 5.122, 21.9], [-3.123, 3.883, 21.9]]}, "work_of_adhesion_is_capped": "The calculated work to part is larger than the metal's own work of cohesion, so the work of adhesion is the latter. The work to part is the interface's, and a margin of under about 0.1 J/m² doesn't settle which would break first.", "notes_on_the_results": {"known_limit": "Some atoms of the film's first layer have been pulled away from its other layers, to over 1.3 times their distance as laid. Parting the film just behind that layer wasn't calculated.", "warnings": ["By PET-MAD's energies of known phases, these two would react, by 0.30 eV an atom. This is their contact before any new phase has grown."]}, "run_times": ["search of a film's placings with PET-MAD (120 atoms): 100 s on 16 vCPUs (Intel Xeon).", "r²SCAN+rVV10 relaxation of a slab, 5 runs (56 to 120 atoms): 24 to 583 s each on 16 vCPUs (AMD EPYC, Intel Xeon)."]}